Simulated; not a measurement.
{"material": "amorphous SiO₂/largely crystalline HfO₂ with an oxide layer of Ba, at 10.9×10¹⁴ cations/cm²", "family": "thinner and thicker dipole layers between amorphous silica and largely crystalline hafnia", "design": {"dopant": "Ba", "codopant": null, "share": 50, "cations": 12}, "added_cations_1e14_per_cm2": {"Ba": 10.88}, "method": "Learned potentials made this structure. NEP89 quenched the two films, and PET-MAD relaxed them, and then, with every mass set to 25 u, melted the middle of the stack at 5000 K, held it at 3200 K for 4.5 ps, cooled it to 1400 K in 9 ps and then to 100 K, and relaxed it. r²SCAN at 500 eV (PAW, Γ point, dipole correction) then relaxed it for up to 12 steps, towards 0.12 eV/Å. Atoms tagged 0 stayed where the potentials put them, and those tagged 2 moved as one body. The undoped stacks' and crystalline oxides' values were calculated beforehand in the DFT code, with the same PAW files. A threshold shift is the vacuum step of a blank, which is the same stack with a layer of HfO₂, less this stack's. The blank's layer has as many cations as this one. What HSE06 adds to the blank is taken from a blank with eight. No cell was tested for whether bonds still join the silica to the hafnia.", "check_against_measurements": "At this dose the method failed its check. With La, Al and Y, mean shifts from the blank were 0.37 V off, where predicting no shift gives 0.29, though the three came out in the measured order. From the stack with no layer, which wasn't the check's zero, they were 0.20 V off. The measured values were interpolated or scaled from other doses, and the other elements and quantities are unchecked at this one. No measured shift was compared for Ba.", "limits": "There is no silicon channel, gate metal or fixed charge, and the layer was put at the interface by hand. The potentials have no explicit long-range electrostatics. PET-MAD's energies favour large dipoles more than r²SCAN's do, so it probably exaggerates differences between layers. The slab's free faces can set its gap. The melt's height is fixed by an assumed volume for each oxide, which the added thickness mostly repeats.", "note": "This is one small glass. Its step scatters from glass to glass by 0.6 to 1.2 V, depending on the layer, so only the mean of many is a prediction. A state's shares are as the DFT code divides it among the atoms, and another division would give other shares.", "zero_of_the_shifts": "The blank only adds HfO₂ to HfO₂, which should shift nothing, yet its vacuum step lies 0.41 ± 0.05 V from that of the stack with no layer, for an unknown cause. So the zero of these shifts is unsure by about that much, and those from the blank were mostly more negative than the measured ones.", "threshold_shift_of_all_cells_V": {"mean": -1.905, "standard_error": 0.092, "cells": 128, "mean_from_the_stack_with_no_layer": -1.495}, "r2SCAN": {"vacuum_step_hafnia_less_silica_eV": 1.226, "slab_gap_eV": 2.446, "highest_filled_state_shares": {"O": 0.87, "Si": 0.0, "Hf": 0.01, "Ba": 0.12}, "lowest_empty_state_shares": {"O": 0.63, "Si": 0.2, "Hf": 0.0, "Ba": 0.16}, "threshold_shift_V": -3.209, "largest_force_left_eV_per_angstrom": 0.554, "dopants": {"Ba": {"effective_coordination_number": 5.1, "oxygen_bond_angstrom": 2.665, "share_of_its_oxygens_on_Si": 0.54, "share_of_its_oxygens_on_Hf": 0.41}}, "Si_O_Si_bridges": 44, "oxygens_on_one_Si": 9, "O_O_bonds": 0}, "structure_from_the_learned_potentials": {"cell_angstrom": [10.5, 10.5, 31.0], "elements": "O Si O O O O O O O O O O O Si Si Si O O Si Si O O O O Si Si O Si Si O Si O Si O O O O Si O Si Si O O O Si O O O O O Si O O O O O O O Si O Si O Si O O Si Si Si Si O O O Hf O O Hf Hf O O O O O O O O O O O O Hf O O O Hf O Hf O O O O O O Hf O Hf O O Hf Hf Hf O O Hf O O O Hf Hf O O O O Hf O Hf Hf O Hf O Hf O Hf O O Hf Hf O O O Hf O O O Hf Ba Ba O O O Ba Ba Ba Ba O O Ba Ba O O O Ba O Ba O O O Ba Ba", "tags": "011001110001000011001101111100011001001110000010100101100001111000110011111211222221112122211112112122211122112122221122112121221122211222111212111111111111111111111111", "positions_angstrom": [[9.02, 7.674, 5.922], [4.831, 9.441, 12.214], [0.389, 6.876, 10.18], [6.569, 7.898, 8.532], [5.704, 0.952, 7.574], [1.082, 0.444, 12.545], [4.542, 5.714, 12.499], [2.5, 1.958, 9.295], [7.184, 9.766, 5.985], [5.627, 4.313, 5.356], [6.888, 3.154, 7.241], [5.126, 3.222, 13.205], [9.786, 10.264, 5.882], [10.114, 6.482, 6.26], [3.222, 9.884, 6.203], [6.782, 3.162, 5.613], [9.201, 7.542, 12.569], [0.978, 8.302, 12.032], [4.653, 4.762, 6.622], [9.652, 3.538, 5.897], [5.571, 5.897, 10.145], [9.303, 2.768, 12.161], [3.261, 10.345, 7.755], [5.905, 2.255, 9.63], [4.522, 6.628, 11.157], [1.798, 6.344, 9.612], [1.968, 9.995, 10.12], [9.267, 6.15, 13.46], [9.175, 4.836, 8.519], [6.327, 1.685, 5.122], [5.993, 0.391, 6.05], [7.08, 10.18, 9.684], [1.715, 9.708, 11.764], [0.166, 2.249, 5.755], [3.303, 5.57, 6.198], [7.792, 5.534, 13.614], [5.41, 5.811, 7.588], [2.508, 6.942, 6.615], [4.909, 0.195, 11.12], [3.941, 4.157, 12.667], [7.766, 8.751, 9.246], [2.224, 7.022, 8.207], [3.272, 8.268, 6.122], [9.987, 6.098, 7.852], [8.67, 9.215, 6.413], [1.891, 0.118, 5.581], [8.481, 7.696, 10.207], [4.352, 3.371, 7.459], [7.302, 1.358, 11.577], [10.084, 5.055, 5.45], [0.534, 0.724, 6.285], [9.584, 4.232, 9.992], [1.067, 7.062, 5.903], [9.757, 9.632, 10.862], [5.168, 8.064, 11.405], [8.748, 9.251, 8.034], [8.274, 3.358, 5.041], [9.363, 3.619, 7.48], [5.638, 2.512, 8.047], [3.661, 3.659, 11.075], [6.26, 0.834, 10.521], [10.28, 5.206, 12.474], [10.233, 3.885, 11.549], [4.597, 10.316, 5.482], [0.81, 0.624, 7.914], [6.348, 6.304, 8.788], [2.36, 3.354, 10.159], [9.965, 8.002, 11.128], [2.168, 0.381, 8.804], [7.698, 5.417, 8.783], [9.971, 6.429, 14.87], [1.937, 4.709, 9.329], [0.223, 7.791, 20.472], [2.07, 5.543, 16.682], [7.175, 8.922, 22.343], [1.944, 0.905, 25.526], [2.121, 10.231, 21.85], [0.207, 6.309, 22.041], [3.694, 7.304, 25.958], [3.693, 10.11, 25.899], [7.192, 10.112, 25.906], [7.195, 2.054, 25.957], [3.694, 4.861, 25.904], [3.924, 0.896, 21.898], [6.987, 0.948, 21.601], [3.625, 6.194, 21.96], [8.934, 4.908, 23.95], [2.058, 9.003, 20.315], [8.943, 7.629, 24.143], [8.943, 0.907, 25.529], [5.442, 10.156, 23.945], [5.456, 9.133, 20.138], [10.47, 7.928, 18.559], [5.528, 10.148, 21.853], [0.166, 9.29, 22.155], [1.944, 6.155, 25.531], [9.296, 4.08, 19.96], [7.228, 4.215, 22.195], [8.933, 10.156, 23.945], [4.192, 7.336, 15.501], [7.192, 4.863, 25.912], [5.443, 4.907, 23.949], [5.445, 0.906, 25.53], [5.01, 4.661, 16.935], [5.323, 4.978, 21.792], [3.744, 8.886, 22.291], [3.694, 2.052, 25.956], [0.195, 3.492, 24.431], [0.236, 2.645, 20.087], [1.888, 5.126, 21.757], [1.942, 4.903, 23.948], [8.682, 9.188, 20.176], [3.696, 8.741, 24.428], [1.945, 2.377, 24.139], [5.444, 7.628, 24.145], [1.941, 10.152, 23.943], [3.673, 7.619, 20.482], [9.08, 5.042, 21.724], [0.192, 10.111, 25.896], [0.195, 7.304, 25.956], [9.414, 1.221, 20.545], [0.2, 3.716, 22.225], [0.194, 8.74, 24.427], [1.648, 1.375, 20.911], [7.194, 3.497, 24.433], [8.709, 10.338, 21.784], [7.195, 7.305, 25.959], [3.695, 3.492, 24.43], [2.033, 3.815, 20.124], [3.529, 2.435, 20.637], [0.196, 2.052, 25.955], [8.943, 6.158, 25.534], [5.446, 2.379, 24.145], [5.747, 6.55, 20.614], [7.151, 7.817, 19.809], [5.445, 6.156, 25.534], [8.944, 2.38, 24.142], [0.193, 4.862, 25.902], [1.862, 6.518, 20.202], [3.858, 6.225, 17.061], [3.599, 3.713, 22.369], [1.944, 7.626, 24.141], [4.123, 1.417, 15.94], [7.194, 8.746, 24.431], [2.682, 2.958, 17.291], [2.012, 6.584, 14.114], [7.243, 1.033, 17.332], [0.338, 2.224, 18.198], [3.005, 6.701, 10.652], [7.014, 4.031, 11.7], [9.422, 10.378, 17.994], [6.194, 2.799, 15.755], [9.062, 0.219, 13.085], [2.644, 4.128, 13.56], [3.206, 9.426, 12.487], [4.994, 10.093, 17.597], [9.433, 1.28, 9.745], [1.115, 3.134, 11.166], [4.12, 1.567, 19.007], [8.703, 6.636, 20.508], [10.162, 5.774, 17.542], [7.155, 7.847, 17.882], [6.578, 7.481, 15.042], [5.085, 3.739, 20.307], [5.749, 9.613, 13.484], [3.988, 7.504, 18.541], [3.232, 1.375, 13.764], [7.122, 2.511, 19.508]]}, "structure_after_r2SCAN": {"cell_angstrom": [10.5, 10.5, 31.0], "elements": "O Si O O O O O O O O O O O Si Si Si O O Si Si O O O O Si Si O Si Si O Si O Si O O O O Si O Si Si O O O Si O O O O O Si O O O O O O O Si O Si O Si O O Si Si Si Si O O O Hf O O Hf Hf O O O O O O O O O O O O Hf O O O Hf O Hf O O O O O O Hf O Hf O O Hf Hf Hf O O Hf O O O Hf Hf O O O O Hf O Hf Hf O Hf O Hf O Hf O O Hf Hf O O O Hf O O O Hf Ba Ba O O O Ba Ba Ba Ba O O Ba Ba O O O Ba O Ba O O O Ba Ba", "tags": "011001110001000011001101111100011001001110000010100101100001111000110011111211222221112122211112112122211122112122221122112121221122211222111212111111111111111111111111", "positions_angstrom": [[9.02, 7.674, 5.922], [4.805, 9.486, 12.162], [0.379, 6.866, 10.176], [6.569, 7.898, 8.532], [5.704, 0.952, 7.574], [1.034, 0.449, 12.513], [4.528, 5.807, 12.49], [2.489, 1.963, 9.308], [7.184, 9.766, 5.985], [5.627, 4.313, 5.356], [6.888, 3.154, 7.241], [5.116, 3.334, 13.144], [9.786, 10.264, 5.882], [10.114, 6.482, 6.26], [3.222, 9.884, 6.203], [6.782, 3.162, 5.613], [9.146, 7.528, 12.539], [0.924, 8.321, 12.01], [4.653, 4.762, 6.622], [9.652, 3.538, 5.897], [5.566, 5.916, 10.143], [9.309, 2.751, 12.135], [3.261, 10.345, 7.755], [5.905, 2.275, 9.622], [4.522, 6.683, 11.133], [1.791, 6.348, 9.613], [1.924, 9.989, 10.099], [9.258, 6.207, 13.544], [9.175, 4.836, 8.519], [6.327, 1.685, 5.122], [5.993, 0.391, 6.05], [7.066, 10.187, 9.685], [1.679, 9.714, 11.749], [0.166, 2.249, 5.755], [3.303, 5.57, 6.198], [7.805, 5.563, 13.766], [5.41, 5.811, 7.588], [2.508, 6.942, 6.615], [4.865, 0.236, 11.056], [3.909, 4.259, 12.644], [7.766, 8.762, 9.256], [2.224, 7.022, 8.207], [3.272, 8.268, 6.122], [9.987, 6.098, 7.852], [8.67, 9.215, 6.413], [1.891, 0.118, 5.581], [8.469, 7.656, 10.173], [4.352, 3.371, 7.459], [7.28, 1.379, 11.572], [10.084, 5.055, 5.45], [0.534, 0.724, 6.285], [9.596, 4.257, 9.994], [1.067, 7.062, 5.903], [9.67, 9.608, 10.836], [5.172, 8.122, 11.347], [8.748, 9.251, 8.034], [8.274, 3.358, 5.041], [9.363, 3.619, 7.48], [5.638, 2.512, 8.047], [3.641, 3.716, 11.063], [6.247, 0.856, 10.509], [10.223, 5.206, 12.531], [10.228, 3.911, 11.58], [4.597, 10.316, 5.482], [0.81, 0.624, 7.914], [6.348, 6.304, 8.788], [2.346, 3.376, 10.158], [9.926, 7.982, 11.122], [2.168, 0.381, 8.804], [7.698, 5.417, 8.783], [10.043, 6.61, 14.88], [1.931, 4.718, 9.305], [-0.504, 8.787, 20.389], [2.237, 5.919, 16.643], [6.514, 9.932, 22.178], [1.278, 1.926, 25.387], [1.461, 11.24, 21.706], [-0.443, 7.306, 21.938], [3.026, 8.324, 25.819], [3.026, 11.131, 25.76], [6.525, 11.133, 25.767], [6.528, 3.075, 25.818], [3.027, 5.882, 25.765], [3.27, 1.922, 21.654], [6.315, 1.942, 21.404], [2.944, 7.197, 21.823], [8.267, 5.929, 23.811], [1.378, 9.992, 20.182], [8.276, 8.65, 24.004], [8.276, 1.928, 25.39], [4.775, 11.177, 23.806], [4.755, 10.108, 20.041], [9.808, 8.803, 18.454], [4.844, 11.175, 21.727], [-0.492, 10.317, 22.037], [1.277, 7.176, 25.392], [8.716, 5.136, 19.817], [6.557, 5.184, 22.029], [8.266, 11.177, 23.806], [4.016, 7.902, 15.533], [6.525, 5.884, 25.773], [4.776, 5.928, 23.81], [4.778, 1.927, 25.391], [5.512, 5.847, 16.866], [4.644, 5.961, 21.659], [3.068, 9.909, 22.158], [3.027, 3.072, 25.817], [-0.472, 4.513, 24.292], [-0.428, 3.624, 19.966], [1.222, 6.114, 21.628], [1.274, 5.924, 23.809], [8.115, 10.162, 20.096], [3.029, 9.762, 24.289], [1.278, 3.398, 24.0], [4.777, 8.649, 24.006], [1.274, 11.173, 23.804], [2.985, 8.608, 20.36], [8.424, 6.032, 21.625], [-0.475, 11.132, 25.757], [-0.472, 8.324, 25.817], [8.736, 2.232, 20.419], [-0.455, 4.7, 22.091], [-0.472, 9.761, 24.288], [0.993, 2.376, 20.744], [6.527, 4.518, 24.294], [8.041, 11.358, 21.675], [6.528, 8.326, 25.82], [3.028, 4.513, 24.291], [1.33, 4.835, 19.938], [2.852, 3.466, 20.396], [-0.471, 3.073, 25.816], [8.276, 7.178, 25.395], [4.779, 3.4, 24.006], [5.091, 7.551, 20.542], [6.501, 8.824, 19.824], [4.778, 7.177, 25.396], [8.277, 3.401, 24.004], [-0.474, 5.882, 25.763], [1.158, 7.489, 20.053], [3.853, 6.89, 17.158], [2.927, 4.701, 22.195], [1.277, 8.647, 24.002], [3.714, 1.977, 15.76], [6.526, 9.767, 24.292], [1.937, 3.353, 16.866], [2.078, 6.793, 14.122], [6.691, 1.902, 17.349], [-0.336, 3.178, 18.066], [3.002, 6.738, 10.63], [7.059, 4.118, 11.776], [8.836, 11.312, 17.965], [5.834, 3.539, 15.741], [8.92, 0.128, 13.08], [2.627, 4.258, 13.552], [3.18, 9.405, 12.424], [4.518, 10.851, 17.546], [9.479, 1.308, 9.825], [1.113, 3.172, 11.178], [3.416, 2.597, 18.751], [8.017, 7.651, 20.514], [10.4, 6.469, 17.75], [6.448, 8.857, 17.896], [6.557, 7.72, 15.436], [4.385, 4.805, 20.092], [5.727, 9.732, 13.409], [3.351, 8.346, 18.438], [3.284, 1.428, 13.597], [6.498, 3.619, 19.383]]}, "run_times": ["melt and quench of 2 cells with the learned potential PET-MAD, 64 runs (168 atoms): 2,013 to 5,289 s each on 4 vCPUs (AMD EPYC, Intel Xeon).", "r²SCAN relaxation, 127 runs (168 atoms): 137 to 1,746 s each on 16 vCPUs (AMD EPYC, Intel Xeon).", "HSE06 single point, 4 runs (168 atoms): 495 to 1,125 s each on 16 vCPUs (AMD EPYC, Intel Xeon).", "r²SCAN relaxation (168 atoms): 643 s on 16 vCPUs (AMD EPYC)."]}